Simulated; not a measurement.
{"material": "amorphous Hf₂Lu₂O₇ on GaN", "family": "amorphous insulators on GaN and silicon carbide", "design": {"channel": "GaN", "host": "Hf", "guest": "Lu", "share": 0.5, "nitrogen": 0}, "what": "one periodic stack of amorphous Hf₂Lu₂O₇ and GaN(0001), with two interfaces", "formula": "Ga120Hf20Lu20H18N120O79", "method": "Quenched from the melt with the learned potential PET-MAD, and partly relaxed in r²SCAN with the channel's inner planes held. The barriers use this stack's line-up, HSE06 edges for the channel, and dielectric-dependent PBE0 edges for the vibrating glass. The channel is two mirrored halves, whose backs are capped with hydrogen and face each other across a gap.", "check_against_measurements": {"summary": "Barriers for holes were compared with 18 photoemission values from three groups, mostly of simple oxides on GaN. A change of insulator within one group's values was 0.63 eV off, against 1.03 eV for predicting no change, but among the metal oxides alone it was hardly better than predicting no change. Barriers for electrons failed the same check (1.6 eV off, no better than no change), and oxynitrides, the interface's own dipole and the other properties are unchecked.", "properties": {"barrier for holes": {"bar": "missed, with an error in a change of 0.63 eV, where 0.5 was allowed and predicting no change gives 1.03", "least_change_taken_as_resolved": "0.65 eV"}}, "failed": {"barrier for electrons": "an error in a change of 1.63 eV, against a bar of 0.50 and 1.60 for predicting no change"}}, "known_limit": "Against 12 measured cases on GaN and SiC, ten of this method's conduction edges were within about 0.8 eV, as often high as low. MgO's was about 3 eV too low, and that of an oxide of Al and Ti 1.5 eV too high. So a change in the barrier for electrons between insulators was no better than predicting none.", "caveats": ["By our own rule, a cell is partly crystallised if its cations' strongest Bragg peak is over half a perfect crystal's. Glassy ones have 0.15 to 0.4 of it, and some lie between.", "The hybrid's gaps of these glasses can miss those of real films by about 2 eV either way. Silica's is 9.9 eV against a measured 8.9 (Afanas'ev and Stesmans, 2000), and MgO's barriers on GaN are 2.3 eV for holes and 0.1 for electrons, against a measured 1.2 and 2.8 (Supardan and colleagues, 2019)."], "against_photoemission": "This very pair wasn't compared. In the check's HfO₂ on GaN, the barrier for holes is 0.31 eV above the median of 2 series of measurements (whose values span 1.3 eV). This design may miss by another amount.", "quench_ps": 13.8, "partly_crystallised": false, "strongest_bragg_peak_of_the_cations": 0.195, "barriers_ev": {"electrons": 1.947, "holes": 0.928}, "r2scan_gap_at_one_k_point_ev": 2.199, "largest_force_left_ev_angstrom": 0.059, "structure_from_learned_potential": {"lattice_angstrom": [[9.567, 5.524, 0.0], [-9.567, 5.524, 0.0], [0.0, 0.0, 45.334]], "sites_fractional": [["Ga", 0.9955, 0.4942, 0.6187], ["Ga", 0.1642, 0.8283, 0.6172], ["Ga", 0.9994, 0.9998, 0.6194], ["Ga", 0.1646, 0.3316, 0.617], ["Ga", 0.3313, 0.6625, 0.619], ["Ga", 0.3335, 0.1667, 0.619], ["Ga", 0.4968, 0.4957, 0.6186], ["Ga", 0.6636, 0.8334, 0.6192], ["Ga", 0.4992, 0.001, 0.6101], ["Ga", 0.6646, 0.3329, 0.6183], ["Ga", 0.8337, 0.6685, 0.6208], ["Ga", 0.8355, 0.1648, 0.6197], ["N", 0.165, 0.6606, 0.6046], ["N", 0.3311, 0.9983, 0.6037], ["N", 0.1661, 0.1642, 0.6047], ["N", 0.3324, 0.4985, 0.604], ["N", 0.497, 0.8317, 0.6045], ["N", 0.4988, 0.3313, 0.604], ["N", 0.6645, 0.6659, 0.6061], ["N", 0.831, 0.9977, 0.6049], ["N", 0.6694, 0.1663, 0.6045], ["N", 0.8307, 0.5012, 0.605], ["N", 0.9994, 0.834, 0.6047], ["N", 0.9971, 0.3302, 0.6039], ["Ga", 0.1664, 0.6652, 0.5616], ["Ga", 0.3311, 0.0, 0.5603], ["Ga", 0.1663, 0.166, 0.5616], ["Ga", 0.3334, 0.4996, 0.5613], ["Ga", 0.4997, 0.831, 0.5606], ["Ga", 0.4998, 0.3332, 0.5614], ["Ga", 0.6669, 0.6662, 0.5623], ["Ga", 0.8334, 1.0, 0.5619], ["Ga", 0.6697, 0.169, 0.5607], ["Ga", 0.8334, 0.5011, 0.5619], ["Ga", 0.9991, 0.8334, 0.5618], ["Ga", 0.9997, 0.3332, 0.5613], ["N", 0.0, 0.5, 0.5475], ["N", 0.1667, 0.8333, 0.5475], ["N", 0.0, 0.0, 0.5475], ["N", 0.1667, 0.3333, 0.5475], ["N", 0.3333, 0.6667, 0.5475], ["N", 0.3333, 0.1667, 0.5475], ["N", 0.5, 0.5, 0.5475], ["N", 0.6667, 0.8333, 0.5475], ["N", 0.5, 0.0, 0.5475], ["N", 0.6667, 0.3333, 0.5475], ["N", 0.8333, 0.6667, 0.5475], ["N", 0.8333, 0.1667, 0.5475], ["Ga", 0.0, 0.5, 0.5043], ["Ga", 0.1667, 0.8333, 0.5043], ["Ga", 0.0, 0.0, 0.5043], ["Ga", 0.1667, 0.3333, 0.5043], ["Ga", 0.3333, 0.6667, 0.5043], ["Ga", 0.3333, 0.1667, 0.5043], ["Ga", 0.5, 0.5, 0.5043], ["Ga", 0.6667, 0.8333, 0.5043], ["Ga", 0.5, 0.0, 0.5043], ["Ga", 0.6667, 0.3333, 0.5043], ["Ga", 0.8333, 0.6667, 0.5043], ["Ga", 0.8333, 0.1667, 0.5043], ["N", 0.1667, 0.6667, 0.4902], ["N", 0.3333, 1.0, 0.4902], ["N", 0.1667, 0.1667, 0.4902], ["N", 0.3333, 0.5, 0.4902], ["N", 0.5, 0.8333, 0.4902], ["N", 0.5, 0.3333, 0.4902], ["N", 0.6667, 0.6667, 0.4902], ["N", 0.8333, 1.0, 0.4902], ["N", 0.6667, 0.1667, 0.4902], ["N", 0.8333, 0.5, 0.4902], ["N", 0.0, 0.8333, 0.4902], ["N", 1.0, 0.3333, 0.4902], ["Ga", 0.1667, 0.6667, 0.447], ["Ga", 0.3333, 1.0, 0.447], ["Ga", 0.1667, 0.1667, 0.447], ["Ga", 0.3333, 0.5, 0.447], ["Ga", 0.5, 0.8333, 0.447], ["Ga", 0.5, 0.3333, 0.447], ["Ga", 0.6667, 0.6667, 0.447], ["Ga", 0.8333, 1.0, 0.447], ["Ga", 0.6667, 0.1667, 0.447], ["Ga", 0.8333, 0.5, 0.447], ["Ga", 0.0, 0.8333, 0.447], ["Ga", 1.0, 0.3333, 0.447], ["N", 0.0, 0.5, 0.4329], ["N", 0.1667, 0.8333, 0.4329], ["N", 0.0, 0.0, 0.4329], ["N", 0.1667, 0.3333, 0.4329], ["N", 0.3333, 0.6667, 0.4329], ["N", 0.3333, 0.1667, 0.4329], ["N", 0.5, 0.5, 0.4329], ["N", 0.6667, 0.8333, 0.4329], ["N", 0.5, 0.0, 0.4329], ["N", 0.6667, 0.3333, 0.4329], ["N", 0.8333, 0.6667, 0.4329], ["N", 0.8333, 0.1667, 0.4329], ["Ga", 0.0, 0.5, 0.3897], ["Ga", 0.1667, 0.8333, 0.3897], ["Ga", 0.0, 0.0, 0.3897], ["Ga", 0.1667, 0.3333, 0.3897], ["Ga", 0.3333, 0.6667, 0.3897], ["Ga", 0.3333, 0.1667, 0.3897], ["Ga", 0.5, 0.5, 0.3897], ["Ga", 0.6667, 0.8333, 0.3897], ["Ga", 0.5, 0.0, 0.3897], ["Ga", 0.6667, 0.3333, 0.3897], ["Ga", 0.8333, 0.6667, 0.3897], ["Ga", 0.8333, 0.1667, 0.3897], ["N", 0.1667, 0.6667, 0.3756], ["N", 0.3333, 1.0, 0.3756], ["N", 0.1667, 0.1667, 0.3756], ["N", 0.3333, 0.5, 0.3756], ["N", 0.5, 0.8333, 0.3756], ["N", 0.5, 0.3333, 0.3756], ["N", 0.6667, 0.6667, 0.3756], ["N", 0.8333, 1.0, 0.3756], ["N", 0.6667, 0.1667, 0.3756], ["N", 0.8333, 0.5, 0.3756], ["N", 0.0, 0.8333, 0.3756], ["N", 1.0, 0.3333, 0.3756], ["H", 0.3333, 1.0, 0.3531], ["H", 0.1667, 0.1667, 0.3531], ["H", 0.3333, 0.5, 0.3531], ["H", 0.5, 0.8333, 0.3531], ["H", 0.6667, 0.6667, 0.3531], ["H", 0.6667, 0.1667, 0.3531], ["H", 0.8333, 0.5, 0.3531], ["H", 0.0, 0.8333, 0.3531], ["H", 1.0, 0.3333, 0.3531], ["Ga", 0.0058, 0.5028, 0.0017], ["Ga", 0.1702, 0.8274, 0.9969], ["Ga", 0.0064, 0.0045, 0.9995], ["Ga", 0.1659, 0.3346, 0.0005], ["Ga", 0.3402, 0.6705, 0.0016], ["Ga", 0.336, 0.1698, 0.0001], ["Ga", 0.5037, 0.5056, 0.0004], ["Ga", 0.6754, 0.8381, 0.0012], ["Ga", 0.504, 0.0017, 0.0007], ["Ga", 0.6733, 0.3364, 0.0003], ["Ga", 0.8359, 0.665, 0.0024], ["Ga", 0.8351, 0.1674, 0.001], ["N", 0.1723, 0.6685, 0.0148], ["N", 0.3334, 0.999, 0.0127], ["N", 0.1705, 0.1696, 0.0146], ["N", 0.3345, 0.5007, 0.0146], ["N", 0.5073, 0.8377, 0.0146], ["N", 0.5056, 0.3373, 0.0131], ["N", 0.6703, 0.6684, 0.015], ["N", 0.8397, 0.0036, 0.0148], ["N", 0.6688, 0.1687, 0.0147], ["N", 0.8374, 0.4996, 0.0153], ["N", 0.0068, 0.835, 0.0127], ["N", 0.0003, 0.3344, 0.0147], ["Ga", 0.1675, 0.6677, 0.0575], ["Ga", 0.3326, 0.9993, 0.0565], ["Ga", 0.167, 0.1669, 0.0573], ["Ga", 0.3332, 0.4997, 0.0575], ["Ga", 0.5012, 0.8341, 0.0576], ["Ga", 0.5008, 0.3339, 0.0569], ["Ga", 0.6668, 0.6667, 0.0578], ["Ga", 0.8345, 0.0005, 0.0575], ["Ga", 0.667, 0.167, 0.0575], ["Ga", 0.8337, 0.4995, 0.058], ["Ga", 0.0021, 0.8343, 0.0566], ["Ga", 0.0001, 0.3334, 0.0576], ["N", 0.0, 0.5, 0.0714], ["N", 0.1667, 0.8333, 0.0714], ["N", 0.0, 0.0, 0.0714], ["N", 0.1667, 0.3333, 0.0714], ["N", 0.3333, 0.6667, 0.0714], ["N", 0.3333, 0.1667, 0.0714], ["N", 0.5, 0.5, 0.0714], ["N", 0.6667, 0.8333, 0.0714], ["N", 0.5, 0.0, 0.0714], ["N", 0.6667, 0.3333, 0.0714], ["N", 0.8333, 0.6667, 0.0714], ["N", 0.8333, 0.1667, 0.0714], ["Ga", 0.0, 0.5, 0.1146], ["Ga", 0.1667, 0.8333, 0.1146], ["Ga", 0.0, 0.0, 0.1146], ["Ga", 0.1667, 0.3333, 0.1146], ["Ga", 0.3333, 0.6667, 0.1146], ["Ga", 0.3333, 0.1667, 0.1146], ["Ga", 0.5, 0.5, 0.1146], ["Ga", 0.6667, 0.8333, 0.1146], ["Ga", 0.5, 0.0, 0.1146], ["Ga", 0.6667, 0.3333, 0.1146], ["Ga", 0.8333, 0.6667, 0.1146], ["Ga", 0.8333, 0.1667, 0.1146], ["N", 0.1667, 0.6667, 0.1287], ["N", 0.3333, 1.0, 0.1287], ["N", 0.1667, 0.1667, 0.1287], ["N", 0.3333, 0.5, 0.1287], ["N", 0.5, 0.8333, 0.1287], ["N", 0.5, 0.3333, 0.1287], ["N", 0.6667, 0.6667, 0.1287], ["N", 0.8333, 1.0, 0.1287], ["N", 0.6667, 0.1667, 0.1287], ["N", 0.8333, 0.5, 0.1287], ["N", 0.0, 0.8333, 0.1287], ["N", 1.0, 0.3333, 0.1287], ["Ga", 0.1667, 0.6667, 0.1719], ["Ga", 0.3333, 1.0, 0.1719], ["Ga", 0.1667, 0.1667, 0.1719], ["Ga", 0.3333, 0.5, 0.1719], ["Ga", 0.5, 0.8333, 0.1719], ["Ga", 0.5, 0.3333, 0.1719], ["Ga", 0.6667, 0.6667, 0.1719], ["Ga", 0.8333, 1.0, 0.1719], ["Ga", 0.6667, 0.1667, 0.1719], ["Ga", 0.8333, 0.5, 0.1719], ["Ga", 0.0, 0.8333, 0.1719], ["Ga", 1.0, 0.3333, 0.1719], ["N", 0.0, 0.5, 0.186], ["N", 0.1667, 0.8333, 0.186], ["N", 0.0, 0.0, 0.186], ["N", 0.1667, 0.3333, 0.186], ["N", 0.3333, 0.6667, 0.186], ["N", 0.3333, 0.1667, 0.186], ["N", 0.5, 0.5, 0.186], ["N", 0.6667, 0.8333, 0.186], ["N", 0.5, 0.0, 0.186], ["N", 0.6667, 0.3333, 0.186], ["N", 0.8333, 0.6667, 0.186], ["N", 0.8333, 0.1667, 0.186], ["Ga", 0.0, 0.5, 0.2292], ["Ga", 0.1667, 0.8333, 0.2292], ["Ga", 0.0, 0.0, 0.2292], ["Ga", 0.1667, 0.3333, 0.2292], ["Ga", 0.3333, 0.6667, 0.2292], ["Ga", 0.3333, 0.1667, 0.2292], ["Ga", 0.5, 0.5, 0.2292], ["Ga", 0.6667, 0.8333, 0.2292], ["Ga", 0.5, 0.0, 0.2292], ["Ga", 0.6667, 0.3333, 0.2292], ["Ga", 0.8333, 0.6667, 0.2292], ["Ga", 0.8333, 0.1667, 0.2292], ["N", 0.1667, 0.6667, 0.2433], ["N", 0.3333, 1.0, 0.2433], ["N", 0.1667, 0.1667, 0.2433], ["N", 0.3333, 0.5, 0.2433], ["N", 0.5, 0.8333, 0.2433], ["N", 0.5, 0.3333, 0.2433], ["N", 0.6667, 0.6667, 0.2433], ["N", 0.8333, 1.0, 0.2433], ["N", 0.6667, 0.1667, 0.2433], ["N", 0.8333, 0.5, 0.2433], ["N", 0.0, 0.8333, 0.2433], ["N", 1.0, 0.3333, 0.2433], ["H", 0.3333, 1.0, 0.2658], ["H", 0.1667, 0.1667, 0.2658], ["H", 0.3333, 0.5, 0.2658], ["H", 0.5, 0.8333, 0.2658], ["H", 0.6667, 0.6667, 0.2658], ["H", 0.6667, 0.1667, 0.2658], ["H", 0.8333, 0.5, 0.2658], ["H", 0.0, 0.8333, 0.2658], ["H", 1.0, 0.3333, 0.2658], ["O", 0.9525, 0.7593, 0.7691], ["O", 0.9084, 0.2482, 0.717], ["O", 0.5555, 0.8527, 0.903], ["O", 0.3106, 0.4737, 0.7629], ["O", 0.8511, 0.1776, 0.6606], ["O", 0.0897, 0.8368, 0.7178], ["O", 0.8002, 0.1677, 0.9009], ["O", 0.336, 0.5749, 0.9115], ["O", 0.5114, 0.1226, 0.9072], ["Lu", 0.3155, 0.8217, 0.8088], ["Hf", 0.8672, 0.52, 0.9348], ["O", 0.9855, 0.0128, 0.6603], ["Lu", 0.7488, 0.6383, 0.8713], ["O", 0.4274, 0.0635, 0.8008], ["O", 0.937, 0.6941, 0.9076], ["Hf", 0.6714, 0.1689, 0.9361], ["O", 0.8087, 0.9331, 0.7805], ["Hf", 0.6093, 0.4809, 0.8055], ["Lu", 0.0125, 0.6558, 0.6841], ["O", 0.9707, 0.4789, 0.6586], ["O", 0.8276, 0.5169, 0.7093], ["O", 0.1777, 0.3189, 0.7116], ["Hf", 0.5487, 0.268, 0.8758], ["Lu", 0.9815, 0.1633, 0.8103], ["Hf", 0.7348, 0.9691, 0.8804], ["O", 0.669, 0.6717, 0.9117], ["O", 0.6104, 0.445, 0.849], ["O", 0.1562, 0.2639, 0.9019], ["O", 0.7221, 0.385, 0.795], ["Lu", 0.3277, 0.3467, 0.9375], ["O", 0.1066, 0.4204, 0.7946], ["Hf", 0.2746, 0.1117, 0.8114], ["O", 0.9656, 0.3182, 0.8412], ["O", 0.2422, 0.0724, 0.7666], ["Lu", 0.2966, 0.2766, 0.7475], ["O", 0.0774, 0.6639, 0.8001], ["O", 0.3749, 0.4876, 0.8531], ["O", 0.4361, 0.3417, 0.8987], ["Hf", 0.3012, 0.4771, 0.8094], ["O", 0.0636, 0.187, 0.7635], ["O", 0.5207, 0.6268, 0.7977], ["O", 0.9081, 0.524, 0.8462], ["Hf", 0.6764, 0.8229, 0.8148], ["O", 0.47, 0.463, 0.6588], ["O", 0.6903, 0.8295, 0.9607], ["Lu", 0.2635, 0.9782, 0.6882], ["O", 0.2442, 0.7552, 0.8952], ["O", 0.71, 0.3431, 0.9586], ["O", 0.3537, 0.1548, 0.7174], ["Hf", 0.1978, 0.6341, 0.9319], ["O", 0.6463, 0.5303, 0.7596], ["Hf", 0.8793, 0.3651, 0.8738], ["O", 0.8233, 0.1602, 0.9601], ["O", 0.3584, 0.6882, 0.9609], ["Lu", 0.8088, 0.3255, 0.6863], ["O", 0.8347, 0.6446, 0.962], ["Lu", 0.5016, 0.3102, 0.6877], ["Lu", 0.8136, 0.8393, 0.6855], ["Hf", 0.941, 0.4414, 0.8077], ["O", 0.6463, 0.8165, 0.7181], ["O", 0.4096, 0.3258, 0.7943], ["O", 0.489, 0.5218, 0.9599], ["O", 0.3643, 0.1772, 0.8525], ["Lu", 0.5185, 0.6197, 0.7462], ["O", 0.8432, 0.2212, 0.7875], ["Lu", 0.8649, 0.8197, 0.9356], ["O", 0.3357, 0.1788, 0.9592], ["O", 0.011, 0.4845, 0.9072], ["O", 0.1932, 0.8099, 0.9556], ["O", 0.2898, 0.8248, 0.762], ["Hf", 0.2818, 0.297, 0.8692], ["O", 0.0005, 0.0082, 0.959], ["Hf", 0.0905, 0.7021, 0.7514], ["O", 0.3818, 0.6355, 0.7134], ["Lu", 0.3272, 0.0109, 0.9354], ["O", 0.1717, 0.8176, 0.6569], ["O", 0.185, 0.9912, 0.9019], ["O", 0.6308, 0.2616, 0.7243], ["O", 0.1598, 0.3325, 0.6577], ["O", 0.3411, 0.1521, 0.6588], ["Hf", 0.7466, 0.4315, 0.7479], ["O", 0.1493, 0.325, 0.9602], ["Hf", 0.9851, 0.7792, 0.8149], ["O", 0.6793, 0.2239, 0.8523], ["Hf", 0.3267, 0.4757, 0.6843], ["O", 0.9458, 0.8065, 0.8575], ["O", 0.9304, 0.0118, 0.716], ["Hf", 0.5292, 0.6973, 0.9354], ["O", 0.8519, 0.6967, 0.6611], ["Lu", 0.9848, 0.1627, 0.9326], ["O", 0.1938, 0.254, 0.8267], ["O", 0.1115, 0.5896, 0.7189], ["Hf", 0.4942, 0.8083, 0.6907], ["Hf", 0.1124, 0.8251, 0.8801], ["O", 0.7971, 0.0205, 0.8372], ["O", 0.6534, 0.8474, 0.6599], ["Lu", 0.6407, 0.1119, 0.81], ["Lu", 0.0891, 0.4022, 0.7461], ["O", 0.4517, 0.4418, 0.7153], ["O", 0.6014, 0.0287, 0.7631], ["O", 0.5148, 0.0253, 0.9599], ["O", 0.9433, 0.4814, 0.7612], ["Lu", 0.4299, 0.0436, 0.7491], ["O", 0.6433, 0.7651, 0.8585], ["O", 0.0222, 0.5279, 0.9608], ["O", 0.8813, 0.9719, 0.9031], ["O", 0.2947, 0.6384, 0.8283], ["O", 0.3604, 0.6579, 0.6592], ["Lu", 0.7962, 0.0727, 0.7491], ["Lu", 0.407, 0.6861, 0.8701], ["O", 0.1941, 0.8864, 0.836], ["O", 0.4332, 0.9448, 0.7009], ["O", 0.6496, 0.3057, 0.6581], ["O", 0.0541, 0.9859, 0.8069], ["Lu", 0.0184, 0.9679, 0.7566], ["Hf", 0.0062, 0.1797, 0.6861], ["O", 0.5326, 0.8871, 0.821], ["O", 0.7362, 0.3979, 0.9006], ["O", 0.7668, 0.6838, 0.8168]]}, "structure_after_r2scan": {"lattice_angstrom": [[9.567, 5.524, 0.0], [-9.567, 5.524, 0.0], [0.0, 0.0, 45.334]], "sites_fractional": [["Ga", 0.9942, 0.495, 0.6191], ["Ga", 0.1631, 0.8289, 0.6174], ["Ga", 0.9988, 0.0011, 0.6197], ["Ga", 0.1638, 0.3329, 0.6172], ["Ga", 0.3299, 0.6634, 0.6191], ["Ga", 0.3322, 0.1677, 0.6189], ["Ga", 0.4951, 0.4963, 0.6189], ["Ga", 0.6623, 0.8343, 0.6193], ["Ga", 0.4985, 0.002, 0.6109], ["Ga", 0.6635, 0.334, 0.6184], ["Ga", 0.8326, 0.6698, 0.6211], ["Ga", 0.8346, 0.1659, 0.6198], ["N", 0.1637, 0.6613, 0.6046], ["N", 0.3303, 0.999, 0.6038], ["N", 0.165, 0.1656, 0.6046], ["N", 0.3314, 0.4997, 0.604], ["N", 0.4959, 0.8325, 0.6044], ["N", 0.4978, 0.3324, 0.6039], ["N", 0.6632, 0.6667, 0.6062], ["N", 0.8302, 0.9985, 0.605], ["N", 0.6685, 0.1673, 0.6045], ["N", 0.8299, 0.5023, 0.6051], ["N", 0.9985, 0.8351, 0.6048], ["N", 0.9962, 0.3313, 0.604], ["Ga", 0.1661, 0.6651, 0.5618], ["Ga", 0.3311, 0.0001, 0.5606], ["Ga", 0.1661, 0.1662, 0.5618], ["Ga", 0.3333, 0.4997, 0.5615], ["Ga", 0.4996, 0.8313, 0.5608], ["Ga", 0.4997, 0.3335, 0.5615], ["Ga", 0.6667, 0.6663, 0.5626], ["Ga", 0.8334, 0.0001, 0.5621], ["Ga", 0.6694, 0.1689, 0.561], ["Ga", 0.8333, 0.5014, 0.5622], ["Ga", 0.9989, 0.8335, 0.562], ["Ga", 0.9996, 0.3335, 0.5615], ["N", 0.0, 0.5, 0.5475], ["N", 0.1667, 0.8333, 0.5475], ["N", 0.0, 0.0, 0.5475], ["N", 0.1667, 0.3333, 0.5475], ["N", 0.3333, 0.6667, 0.5475], ["N", 0.3333, 0.1667, 0.5475], ["N", 0.5, 0.5, 0.5475], ["N", 0.6667, 0.8333, 0.5475], ["N", 0.5, 0.0, 0.5475], ["N", 0.6667, 0.3333, 0.5475], ["N", 0.8333, 0.6667, 0.5475], ["N", 0.8333, 0.1667, 0.5475], ["Ga", 0.0, 0.5, 0.5043], ["Ga", 0.1667, 0.8333, 0.5043], ["Ga", 0.0, 0.0, 0.5043], ["Ga", 0.1667, 0.3333, 0.5043], ["Ga", 0.3333, 0.6667, 0.5043], ["Ga", 0.3333, 0.1667, 0.5043], ["Ga", 0.5, 0.5, 0.5043], ["Ga", 0.6667, 0.8333, 0.5043], ["Ga", 0.5, 0.0, 0.5043], ["Ga", 0.6667, 0.3333, 0.5043], ["Ga", 0.8333, 0.6667, 0.5043], ["Ga", 0.8333, 0.1667, 0.5043], ["N", 0.1667, 0.6667, 0.4902], ["N", 0.3333, 1.0, 0.4902], ["N", 0.1667, 0.1667, 0.4902], ["N", 0.3333, 0.5, 0.4902], ["N", 0.5, 0.8333, 0.4902], ["N", 0.5, 0.3333, 0.4902], ["N", 0.6667, 0.6667, 0.4902], ["N", 0.8333, 1.0, 0.4902], ["N", 0.6667, 0.1667, 0.4902], ["N", 0.8333, 0.5, 0.4902], ["N", 0.0, 0.8333, 0.4902], ["N", 1.0, 0.3333, 0.4902], ["Ga", 0.1667, 0.6667, 0.447], ["Ga", 0.3333, 1.0, 0.447], ["Ga", 0.1667, 0.1667, 0.447], ["Ga", 0.3333, 0.5, 0.447], ["Ga", 0.5, 0.8333, 0.447], ["Ga", 0.5, 0.3333, 0.447], ["Ga", 0.6667, 0.6667, 0.447], ["Ga", 0.8333, 1.0, 0.447], ["Ga", 0.6667, 0.1667, 0.447], ["Ga", 0.8333, 0.5, 0.447], ["Ga", 0.0, 0.8333, 0.447], ["Ga", 1.0, 0.3333, 0.447], ["N", 0.0, 0.5, 0.4329], ["N", 0.1667, 0.8333, 0.4329], ["N", 0.0, 0.0, 0.4329], ["N", 0.1667, 0.3333, 0.4329], ["N", 0.3333, 0.6667, 0.4329], ["N", 0.3333, 0.1667, 0.4329], ["N", 0.5, 0.5, 0.4329], ["N", 0.6667, 0.8333, 0.4329], ["N", 0.5, 0.0, 0.4329], ["N", 0.6667, 0.3333, 0.4329], ["N", 0.8333, 0.6667, 0.4329], ["N", 0.8333, 0.1667, 0.4329], ["Ga", 0.0, 0.5, 0.3897], ["Ga", 0.1667, 0.8333, 0.3897], ["Ga", 0.0, 0.0, 0.3897], ["Ga", 0.1667, 0.3333, 0.3897], ["Ga", 0.3333, 0.6667, 0.3897], ["Ga", 0.3333, 0.1667, 0.3897], ["Ga", 0.5, 0.5, 0.3897], ["Ga", 0.6667, 0.8333, 0.3897], ["Ga", 0.5, 0.0, 0.3897], ["Ga", 0.6667, 0.3333, 0.3897], ["Ga", 0.8333, 0.6667, 0.3897], ["Ga", 0.8333, 0.1667, 0.3897], ["N", 0.1667, 0.6667, 0.3756], ["N", 0.3333, 1.0, 0.3756], ["N", 0.1667, 0.1667, 0.3756], ["N", 0.3333, 0.5, 0.3756], ["N", 0.5, 0.8333, 0.3756], ["N", 0.5, 0.3333, 0.3756], ["N", 0.6667, 0.6667, 0.3756], ["N", 0.8333, 1.0, 0.3756], ["N", 0.6667, 0.1667, 0.3756], ["N", 0.8333, 0.5, 0.3756], ["N", 0.0, 0.8333, 0.3756], ["N", 1.0, 0.3333, 0.3756], ["H", 0.3333, 1.0, 0.3531], ["H", 0.1667, 0.1667, 0.3531], ["H", 0.3333, 0.5, 0.3531], ["H", 0.5, 0.8333, 0.3531], ["H", 0.6667, 0.6667, 0.3531], ["H", 0.6667, 0.1667, 0.3531], ["H", 0.8333, 0.5, 0.3531], ["H", 0.0, 0.8333, 0.3531], ["H", 1.0, 0.3333, 0.3531], ["Ga", 0.0041, 0.5019, 0.0017], ["Ga", 0.1689, 0.8262, 0.9971], ["Ga", 0.0042, 0.0033, 0.9994], ["Ga", 0.1638, 0.3331, 0.0003], ["Ga", 0.3386, 0.6694, 0.0015], ["Ga", 0.3341, 0.1685, 0.9999], ["Ga", 0.502, 0.504, 0.0004], ["Ga", 0.6741, 0.8368, 0.0011], ["Ga", 0.5029, 0.0018, 0.0004], ["Ga", 0.6718, 0.3352, 0.0006], ["Ga", 0.8345, 0.664, 0.0023], ["Ga", 0.8327, 0.1665, 0.0005], ["N", 0.1711, 0.6676, 0.015], ["N", 0.3322, 0.9983, 0.0129], ["N", 0.1688, 0.1684, 0.0145], ["N", 0.3329, 0.4994, 0.0147], ["N", 0.5062, 0.8373, 0.0144], ["N", 0.504, 0.3359, 0.0132], ["N", 0.669, 0.6672, 0.0151], ["N", 0.8381, 0.0032, 0.0147], ["N", 0.6675, 0.1679, 0.0149], ["N", 0.8364, 0.499, 0.0155], ["N", 0.0054, 0.8342, 0.0128], ["N", 0.9984, 0.3331, 0.0146], ["Ga", 0.1673, 0.6676, 0.0575], ["Ga", 0.3325, 0.9992, 0.0564], ["Ga", 0.1667, 0.1669, 0.0571], ["Ga", 0.3329, 0.4996, 0.0573], ["Ga", 0.5011, 0.8342, 0.0573], ["Ga", 0.5006, 0.3337, 0.0568], ["Ga", 0.6666, 0.6666, 0.0576], ["Ga", 0.8343, 0.0006, 0.0573], ["Ga", 0.6669, 0.1668, 0.0574], ["Ga", 0.8336, 0.4995, 0.0579], ["Ga", 0.0019, 0.8343, 0.0564], ["Ga", 0.9998, 0.3331, 0.0574], ["N", 0.0, 0.5, 0.0714], ["N", 0.1667, 0.8333, 0.0714], ["N", 0.0, 0.0, 0.0714], ["N", 0.1667, 0.3333, 0.0714], ["N", 0.3333, 0.6667, 0.0714], ["N", 0.3333, 0.1667, 0.0714], ["N", 0.5, 0.5, 0.0714], ["N", 0.6667, 0.8333, 0.0714], ["N", 0.5, 0.0, 0.0714], ["N", 0.6667, 0.3333, 0.0714], ["N", 0.8333, 0.6667, 0.0714], ["N", 0.8333, 0.1667, 0.0714], ["Ga", 0.0, 0.5, 0.1146], ["Ga", 0.1667, 0.8333, 0.1146], ["Ga", 0.0, 0.0, 0.1146], ["Ga", 0.1667, 0.3333, 0.1146], ["Ga", 0.3333, 0.6667, 0.1146], ["Ga", 0.3333, 0.1667, 0.1146], ["Ga", 0.5, 0.5, 0.1146], ["Ga", 0.6667, 0.8333, 0.1146], ["Ga", 0.5, 0.0, 0.1146], ["Ga", 0.6667, 0.3333, 0.1146], ["Ga", 0.8333, 0.6667, 0.1146], ["Ga", 0.8333, 0.1667, 0.1146], ["N", 0.1667, 0.6667, 0.1287], ["N", 0.3333, 1.0, 0.1287], ["N", 0.1667, 0.1667, 0.1287], ["N", 0.3333, 0.5, 0.1287], ["N", 0.5, 0.8333, 0.1287], ["N", 0.5, 0.3333, 0.1287], ["N", 0.6667, 0.6667, 0.1287], ["N", 0.8333, 1.0, 0.1287], ["N", 0.6667, 0.1667, 0.1287], ["N", 0.8333, 0.5, 0.1287], ["N", 0.0, 0.8333, 0.1287], ["N", 1.0, 0.3333, 0.1287], ["Ga", 0.1667, 0.6667, 0.1719], ["Ga", 0.3333, 1.0, 0.1719], ["Ga", 0.1667, 0.1667, 0.1719], ["Ga", 0.3333, 0.5, 0.1719], ["Ga", 0.5, 0.8333, 0.1719], ["Ga", 0.5, 0.3333, 0.1719], ["Ga", 0.6667, 0.6667, 0.1719], ["Ga", 0.8333, 1.0, 0.1719], ["Ga", 0.6667, 0.1667, 0.1719], ["Ga", 0.8333, 0.5, 0.1719], ["Ga", 0.0, 0.8333, 0.1719], ["Ga", 1.0, 0.3333, 0.1719], ["N", 0.0, 0.5, 0.186], ["N", 0.1667, 0.8333, 0.186], ["N", 0.0, 0.0, 0.186], ["N", 0.1667, 0.3333, 0.186], ["N", 0.3333, 0.6667, 0.186], ["N", 0.3333, 0.1667, 0.186], ["N", 0.5, 0.5, 0.186], ["N", 0.6667, 0.8333, 0.186], ["N", 0.5, 0.0, 0.186], ["N", 0.6667, 0.3333, 0.186], ["N", 0.8333, 0.6667, 0.186], ["N", 0.8333, 0.1667, 0.186], ["Ga", 0.0, 0.5, 0.2292], ["Ga", 0.1667, 0.8333, 0.2292], ["Ga", 0.0, 0.0, 0.2292], ["Ga", 0.1667, 0.3333, 0.2292], ["Ga", 0.3333, 0.6667, 0.2292], ["Ga", 0.3333, 0.1667, 0.2292], ["Ga", 0.5, 0.5, 0.2292], ["Ga", 0.6667, 0.8333, 0.2292], ["Ga", 0.5, 0.0, 0.2292], ["Ga", 0.6667, 0.3333, 0.2292], ["Ga", 0.8333, 0.6667, 0.2292], ["Ga", 0.8333, 0.1667, 0.2292], ["N", 0.1667, 0.6667, 0.2433], ["N", 0.3333, 1.0, 0.2433], ["N", 0.1667, 0.1667, 0.2433], ["N", 0.3333, 0.5, 0.2433], ["N", 0.5, 0.8333, 0.2433], ["N", 0.5, 0.3333, 0.2433], ["N", 0.6667, 0.6667, 0.2433], ["N", 0.8333, 1.0, 0.2433], ["N", 0.6667, 0.1667, 0.2433], ["N", 0.8333, 0.5, 0.2433], ["N", 0.0, 0.8333, 0.2433], ["N", 1.0, 0.3333, 0.2433], ["H", 0.3333, 1.0, 0.2658], ["H", 0.1667, 0.1667, 0.2658], ["H", 0.3333, 0.5, 0.2658], ["H", 0.5, 0.8333, 0.2658], ["H", 0.6667, 0.6667, 0.2658], ["H", 0.6667, 0.1667, 0.2658], ["H", 0.8333, 0.5, 0.2658], ["H", 0.0, 0.8333, 0.2658], ["H", 1.0, 0.3333, 0.2658], ["O", 0.9464, 0.7593, 0.7693], ["O", 0.9028, 0.2476, 0.7169], ["O", 0.5491, 0.8467, 0.9034], ["O", 0.3062, 0.4773, 0.7628], ["O", 0.8475, 0.1788, 0.6605], ["O", 0.0823, 0.8382, 0.718], ["O", 0.7955, 0.1614, 0.9008], ["O", 0.331, 0.5649, 0.9125], ["O", 0.5018, 0.1132, 0.9064], ["Lu", 0.3111, 0.8233, 0.8089], ["Hf", 0.8625, 0.5147, 0.9348], ["O", 0.985, 0.0155, 0.6603], ["Lu", 0.7398, 0.6377, 0.8704], ["O", 0.4215, 0.0646, 0.8006], ["O", 0.9291, 0.685, 0.9071], ["Hf", 0.6664, 0.1714, 0.935], ["O", 0.8046, 0.9331, 0.78], ["Hf", 0.6044, 0.4806, 0.8054], ["Lu", 0.0096, 0.6568, 0.6847], ["O", 0.9678, 0.4806, 0.6589], ["O", 0.8257, 0.5189, 0.7097], ["O", 0.1737, 0.324, 0.7115], ["Hf", 0.5414, 0.2615, 0.8753], ["Lu", 0.9754, 0.1601, 0.81], ["Hf", 0.7277, 0.9644, 0.8802], ["O", 0.6643, 0.6664, 0.9119], ["O", 0.6048, 0.4407, 0.8489], ["O", 0.1498, 0.2572, 0.9019], ["O", 0.7137, 0.3805, 0.7949], ["Lu", 0.323, 0.3459, 0.937], ["O", 0.103, 0.4232, 0.7952], ["Hf", 0.2688, 0.113, 0.8112], ["O", 0.958, 0.3121, 0.8409], ["O", 0.2377, 0.0734, 0.7664], ["Lu", 0.2903, 0.2785, 0.7478], ["O", 0.0712, 0.6631, 0.8005], ["O", 0.3683, 0.4848, 0.8534], ["O", 0.4307, 0.3372, 0.8985], ["Hf", 0.297, 0.4775, 0.8094], ["O", 0.0634, 0.1892, 0.7632], ["O", 0.5166, 0.6263, 0.7975], ["O", 0.9006, 0.517, 0.8469], ["Hf", 0.6719, 0.8233, 0.8144], ["O", 0.4668, 0.4657, 0.6589], ["O", 0.6875, 0.8246, 0.9608], ["Lu", 0.2544, 0.981, 0.6881], ["O", 0.2367, 0.7433, 0.8949], ["O", 0.7062, 0.3417, 0.9595], ["O", 0.3469, 0.1573, 0.7171], ["Hf", 0.1929, 0.6254, 0.932], ["O", 0.6413, 0.5291, 0.7595], ["Hf", 0.8729, 0.3577, 0.8738], ["O", 0.8168, 0.1602, 0.9599], ["O", 0.3552, 0.6849, 0.9611], ["Lu", 0.8031, 0.3257, 0.6865], ["O", 0.8342, 0.6425, 0.9622], ["Lu", 0.4971, 0.3125, 0.6877], ["Lu", 0.8111, 0.8434, 0.6855], ["Hf", 0.9358, 0.4403, 0.8079], ["O", 0.6442, 0.8274, 0.7186], ["O", 0.4028, 0.3282, 0.7947], ["O", 0.4854, 0.5179, 0.9602], ["O", 0.3569, 0.1724, 0.8525], ["Lu", 0.5147, 0.6216, 0.7464], ["O", 0.8407, 0.2216, 0.7866], ["Lu", 0.863, 0.8154, 0.9349], ["O", 0.3307, 0.1764, 0.9592], ["O", 0.0033, 0.4748, 0.9078], ["O", 0.1915, 0.8072, 0.9561], ["O", 0.2822, 0.8263, 0.7623], ["Hf", 0.2762, 0.2936, 0.8691], ["O", 0.9945, 0.0046, 0.959], ["Hf", 0.0838, 0.7017, 0.7518], ["O", 0.3805, 0.6405, 0.7134], ["Lu", 0.3218, 0.0076, 0.9353], ["O", 0.1676, 0.8182, 0.657], ["O", 0.1734, 0.9777, 0.9025], ["O", 0.6249, 0.2646, 0.723], ["O", 0.1576, 0.3353, 0.6576], ["O", 0.3374, 0.1541, 0.6585], ["Hf", 0.7407, 0.4299, 0.7478], ["O", 0.1434, 0.3216, 0.9601], ["Hf", 0.9805, 0.781, 0.8149], ["O", 0.6726, 0.218, 0.852], ["Hf", 0.3236, 0.4795, 0.6844], ["O", 0.9401, 0.803, 0.8576], ["O", 0.9294, 0.015, 0.7156], ["Hf", 0.5269, 0.6943, 0.9354], ["O", 0.8497, 0.6998, 0.6612], ["Lu", 0.9767, 0.1581, 0.932], ["O", 0.1878, 0.2532, 0.8268], ["O", 0.1078, 0.5915, 0.7193], ["Hf", 0.4897, 0.8124, 0.6908], ["Hf", 0.1053, 0.8155, 0.8797], ["O", 0.7959, 0.0145, 0.8376], ["O", 0.6501, 0.8499, 0.6599], ["Lu", 0.6355, 0.1163, 0.8085], ["Lu", 0.0808, 0.3998, 0.7468], ["O", 0.4476, 0.4452, 0.7152], ["O", 0.5967, 0.0368, 0.7616], ["O", 0.5121, 0.029, 0.96], ["O", 0.9371, 0.4816, 0.7615], ["Lu", 0.4207, 0.0429, 0.7485], ["O", 0.6323, 0.7608, 0.858], ["O", 0.0186, 0.525, 0.9611], ["O", 0.8724, 0.9655, 0.9032], ["O", 0.2946, 0.6417, 0.8284], ["O", 0.3578, 0.6611, 0.6592], ["Lu", 0.7871, 0.0679, 0.7481], ["Lu", 0.398, 0.6799, 0.8709], ["O", 0.1886, 0.8839, 0.8364], ["O", 0.4228, 0.9443, 0.7008], ["O", 0.6454, 0.3066, 0.658], ["O", 0.0495, 0.9865, 0.8071], ["Lu", 0.0146, 0.9676, 0.7559], ["Hf", 0.0042, 0.1837, 0.6861], ["O", 0.5324, 0.8915, 0.8183], ["O", 0.7262, 0.3771, 0.9026], ["O", 0.7619, 0.6822, 0.8171]]}, "definitions": "The barrier for holes is the channel's valence edge less the insulator's, and that for electrons is the insulator's conduction edge less the channel's. By our own rule, the glass's valence edge passes over one filled level for every 20 anions, which in oxides usually puts it 0.2 to 0.7 eV under the highest, and with nitrogen can put it further. Its conduction edge passes over up to as many empty levels that are spread over fewer than ten atoms.", "run_times": ["r²SCAN and HSE06 on the channel's crystal (4 atoms): 11 s on 16 vCPUs (Intel Xeon).", "melt, quench and vibrations of the glass with PET-MAD, 6 runs (99 atoms): 1,200 to 2,535 s each on 4 vCPUs (AMD EPYC, Intel Xeon).", "r²SCAN relaxation of the glass in the DFT code, 6 runs (99 atoms): 207 to 644 s each on 16 vCPUs (AMD EPYC, Intel Xeon).", "levels of the glass in the DFT code, once with HSE06 and twice with dielectric-dependent PBE0, 6 runs (99 atoms): 538 to 1,775 s each on 16 vCPUs (AMD EPYC, Intel Xeon).", "melt and quench of the insulator on the channel with PET-MAD, 10 runs (287 atoms): 1,375 to 1,988 s each on 16 vCPUs (AMD EPYC).", "r²SCAN relaxation of the stack in the DFT code, 10 runs (377 atoms): 572 to 1,233 s each on 16 vCPUs (AMD EPYC, Intel Xeon)."]}